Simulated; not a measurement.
{"formula": "Zr3NiRu2Ga3", "space_group": "P-62m", "property": "plasma frequency and Fermi velocity", "method": {"name": "r²SCAN", "program": "The DFT code and BoltzTraP2 26.3.1", "known_error": "In our tests on 28 metals, its plasma frequencies missed the measured ones by 13% in the median and were mostly too high, most of all in the magnets Fe and FeSn, at 1.7 and 2.6 times the measured."}, "notes": ["BoltzTraP2 interpolated the bands from 294 irreducible k-points. The sums over the Fermi surface are at 300 K, without spin–orbit coupling. The plasma frequency is Drude's, unscreened. All electrons are taken to have one mean free path λ, which isn't calculated. Correlations that make electrons heavier are left out."], "values": {"plasma_frequency_eV": 3.34, "rms_fermi_velocity_1e5_m_per_s": 3.33, "resistivity_times_mean_free_path_1e-16_ohm_m2": 16.0, "lowest_plasma_frequency_eV": 2.21, "highest_plasma_frequency_eV": 4.87, "resistivity_times_mean_free_path_along_best_axis_1e-16_ohm_m2": 7.65, "resistivity_times_mean_free_path_along_worst_axis_1e-16_ohm_m2": 35.2}, "structure": {"cell": {"a": 7.136, "c": 3.352}, "sites": [["Zr", "3f", 0.3992, 0, 0], ["Ni", "1a", 0, 0, 0], ["Ru", "2d", "1/3", "2/3", 0.5], ["Ga", "3g", 0.7448, 0, 0.5]], "relaxed_in": "r²SCAN", "starting_structure": "a calculated one from the Open Quantum Materials Database"}, "ground_state": {"method": "r²SCAN", "program": "dft", "energy_above_hull_meV_per_atom": 35, "magnetic_order": "none"}, "notes_on_the_results": {"notes": ["The plasma frequency is 2.21 eV in the ab plane and 4.87 along c, with a root mean square of 3.34. On their own k-mesh, these sums have 0.63 states per eV and atom at the Fermi level.", "The resistivity times λ is 35.2 × 10⁻¹⁶ Ω m² in the ab plane and 7.65 along c, with a harmonic mean of 16.0."]}, "run_times": {"this_property": ["r²SCAN single point with band energies, 2 runs (9 atoms, 432 k-points): 20 s (bands at 64 k-points) and 30 s (bands at 132 k-points) on 4 vCPUs.", "r²SCAN single point with band energies, 3 runs (9 atoms, 432 k-points): from 17 s (bands at 294 k-points) to 25 s (bands at 320 k-points) on 16 vCPUs (AMD EPYC), summing to 62 s.", "BoltzTraP2, band interpolation and Boltzmann transport, 3 runs (9 atoms, 4 bands): from 5 s (64 irreducible k-points) to 5 s (294 irreducible k-points) on 4 vCPUs (AMD EPYC), summing to 15 s.", "Together these used 21 vCPU-minutes."]}}